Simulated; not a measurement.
{"formula": "Zr6ZnSn", "space_group": "Pm-3", "property": "surface energy and work function", "of": {"face": "(2 1 1)", "termination": "2 Zr, with Zr2ZnSn at 0.57 Å beneath it as cut"}, "method": {"name": "r²SCAN on a slab", "program": "dft", "known_error": "In our r²SCAN tests, work functions were 0.2 eV too low on average and up to 0.7 (37 faces of 16 crystals), and five elements' mean surface energies within 21% of measurement; compounds' are untested."}, "notes": ["The surface stress is rough: in our test on one face of a metal, it went from 0.8 to 1.9 N/m with the mesh and the thickness.", "The cut breaks 26.3 Zr–Zr (2.73 to 3.41 Å), 10.5 Zr–Sn (3.12 Å) and 10.5 Zr–Zn (3.10 Å) bonds per nm², for the two new faces together.", "The slab is bare and stoichiometric. A learned potential (PET-OMat) chose its cut and starting positions, from which r²SCAN relaxed it. A reconstruction may have been missed, and no other thickness was tried.", "The values leave out spin–orbit coupling."], "structure": {"cell": {"a": 5.569}, "sites": [["Zr", "6f", 0.2453, 0, 0.5], ["Zn", "1a", 0, 0, 0], ["Sn", "1b", 0.5, 0.5, 0.5]], "relaxed_in": "r²SCAN", "starting_structure": "a calculated one from the Alexandria database", "slab": {"atoms": 40, "thickness_A": 11.4, "surface_cell": {"a": 7.88, "b": 9.64, "gamma": 90.0}}}, "values": {"surface_energy_J_per_m2": 1.62, "work_function_eV": 3.64, "tensile_surface_stress_averaged_over_directions_N_per_m": 1.9, "outer_atoms_move_out_from_slab_middle_A": {"Zr": -0.24}}, "ground_state": {"method": "r²SCAN", "program": "dft", "energy_above_hull_meV_per_atom": 44, "magnetic_order": "none"}, "run_times": {"this_property": ["The learned potential PET-OMat, first guess at the structure, which DFT may not use (8 atoms): 11 s on 4 vCPUs (AMD EPYC).", "The learned potential PET-OMat, screening and relaxations of candidate slabs, 3 runs (at most 112 atoms): from 35 s (1 face) to 2.7 min (9 faces) on 16 vCPUs, summing to 3.9 min.", "r²SCAN relaxation in a fixed cell, 6 runs (cell with vacuum): from 25 s (24 atoms, 49 k-points, 5 steps) to 2.2 min (48 atoms, 21 k-points, 7 steps) on 16 vCPUs, summing to 6.8 min.", "r²SCAN single point, 9 runs: from 15 s (16 atoms, 588 k-points) to 3.5 min (48 atoms, 49 k-points, cell with vacuum) on 16 vCPUs, summing to 11 min.", "r²SCAN single point, 3 runs (8 atoms): from 46 s (1,200 k-points) to 2.6 min (1,218 k-points) on 4 vCPUs (Intel Xeon), summing to 4.7 min.", "Together these used 6.1 vCPU-hours.", "These runs were for 6 cuts of its faces together."]}}